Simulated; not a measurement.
{"formula": "Ca2CdSb2", "space_group": "Pnma", "property": "lattice thermal conductivity", "of": {"temperature_K": 600}, "method": {"name": "the phonons' Boltzmann equation with three-phonon, four-phonon and isotope scattering, and wave-like tunnelling between branches, on forces from r²SCAN+rVV10", "program": "The DFT code, phono3py 4.13 and FourPhonon 1.3, with our own scripts for the force constants", "known_error": "In our tests near 300 K, some in PBEsol, crystals that were too anharmonic for this method or had imaginary modes came out at 0.3 to 4 times the measured value."}, "notes": ["An element's sites are numbered in the order in which the structure lists them.", "Wavevectors q are in the reciprocal axes of the conventional cell.", "The values leave out spin–orbit coupling.", "The remaining notes are on the crystal's structure and ground state.", "Without spin–orbit coupling, a narrow gap in r²SCAN+rVV10 of a compound of Sb, Te, Hg or Tl can be too wide as well as too narrow.", "With spin–orbit coupling a gap in r²SCAN+rVV10 is usually too narrow, so it needn't be nearer the real one than the gap without."], "caution": "Some of these results are doubtful; see the notes after them.", "structure": {"cell": {"a": 7.263, "b": 4.609, "c": 17.493}, "sites": [["Ca", "4c", 0.0365, 0.25, 0.2273], ["Ca", "4c", 0.2242, 0.25, 0.4466], ["Cd", "4c", 0.1359, 0.25, 0.6513], ["Sb", "4c", 0.2455, 0.25, 0.071], ["Sb", "4c", 0.2436, 0.25, 0.8166]], "relaxed_in": "r²SCAN+rVV10", "starting_structure": "a measured one from the Crystallography Open Database"}, "values": {"conductivity_W_per_m_K": null}, "ground_state": {"method": "r²SCAN+rVV10", "program": "dft", "energy_above_hull_meV_per_atom": 0, "magnetic_order": "none"}, "notes_on_the_results": {"notes": ["The conductivity isn't settled, since at 600 K the calculated widths of its phonons are on average 15.9% of their frequencies, counting none as over 100%, and we trust this perturbation theory only up to 8%. Without four-phonon scattering, whose calculated rates are unsure once they are so high, the mean width would be 6.3%. The fitted force constants give no imaginary phonon.", "The solution itself came to 0.44 W/(m K), as a mean over directions. That and the figures below may be far off, and count as no values. In our tests, crystals that were too anharmonic mostly came out at 0.4 to 0.9 times their measured conductivities, but CuI at 4 times. The force constants were fitted to the forces in 70 randomly displaced supercells, with Born charges found by perturbation theory with r²SCAN.", "By direction, the solution came to 0.35 W/(m K) along a, 0.55 along b and 0.42 along c.", "The heat capacity is 1.40 MJ/(m³ K). In displacements as large as classical thermal motion's, the cubic forces are 28% of the harmonic ones. The strongest bonds set that figure, which says little of a loosely held atom. Over all the modes, most of which carry little heat, the phonons' widths are on average 15.9% of their frequencies, and would be 6.3% without four-phonon scattering. Four-phonon collisions make 27% of the scattering of those that carry the heat.", "Half of the heat is carried by phonons below 32 cm⁻¹, and nine tenths below 178, in a spectrum that reaches 236. Half is carried by free paths of over 8.3 nm, in modes that hold 0.44% of the heat capacity. Half is carried by phonons that are faster than 1.9 km/s, and half by those that live longer than 3.9 ps. These medians follow whichever modes still carry the heat, so more scattering can raise them.", "By frequency, in steps of 25 cm⁻¹ from zero, the shares of the heat are 39, 25, 5, 6, 8, 4, 2, 4 and 6%. By branch, counted from the lowest at each wavevector, the first 6 carry 14, 23, 10, 10, 7 and 1%, and the other 54 together 35%.", "These are the 8 modes with the largest shares of the heat on this mesh of 351 wavevectors, each with its number of equivalent wavevectors, its frequency, speed and lifetime, and their joint share: branch 2 at q = (1/9, 0, 0), ×2, 13 cm⁻¹, 2.5 km/s, 35 ps, 5.2%; branch 3 at q = (0, 1/13, 0), ×2, 24 cm⁻¹, 4.0 km/s, 8.9 ps, 4.0%; branch 1 at q = (0, 1/13, 0), ×2, 14 cm⁻¹, 2.4 km/s, 23 ps, 3.9%; branch 4 at q = (0, 0, 1/3), ×2, 25 cm⁻¹, 3.5 km/s, 8.5 ps, 3.7%; branch 5 at q = (0, 1/13, 1/3), ×4, 36 cm⁻¹, 4.0 km/s, 4.3 ps, 3.7%; branch 2 at q = (0, 1/13, 1/3), ×4, 18 cm⁻¹, 2.0 km/s, 16 ps, 3.6%; branch 2 at q = (0, 1/13, 0), ×2, 15 cm⁻¹, 2.7 km/s, 13 ps, 2.6%; branch 2 at q = (0, 0, 1/3), ×2, 17 cm⁻¹, 2.7 km/s, 8.8 ps, 2.3%. The modes nearest Γ also stand for the longer waves that the mesh misses, so their shares, and those of the lowest frequencies, depend on the mesh. The four-phonon rates are sampled at random, so the lifetime and share of a mode that is scattered mostly that way can be far off.", "It would be 34% higher without four-phonon scattering, the same with one isotope of each element, and the same by relaxation times. Tunnelling between modes gives 43% of it, or 0.19 W/(m K), which is left out of the shares of the heat above. Our own correction for the longest sound waves, which phono3py's mesh samples poorly, gives 10% of the conductivity. In grains of 100 nm, whose walls scatter every phonon, it is 0.41 W/(m K), or 93% as much. That includes 0.19 W/(m K) of tunnelling, which was calculated again with the walls' scattering added to the modes' widths. Of the heat in those grains, tunnelling aside, half is carried below 36 cm⁻¹ and nine tenths below 183, and the lowest three branches carry 42%. With tunnelling, the conductivity within such a grain is 0.33 W/(m K) along a, 0.50 along b and 0.39 along c. Tunnelling isn't calculated again for the mean values without four-phonon scattering and with one isotope of each element, but is held at 0.19 W/(m K).", "By the fitted force constants, the lowest optical mode at Γ is 26 cm⁻¹, moving the atoms mostly along a, with 58% of its kinetic energy on Sb (31% on Sb2 and 27% on Sb1) and 32% on Cd; and the lowest mode of the waves that double the cell, at q = (0, 0, 1/2), is 18 cm⁻¹, moving the atoms mostly along a, with 56% of its kinetic energy on Sb (29% on Sb2 and 27% on Sb1), 28% on Cd and 15% on Ca. Under 40 cm⁻¹ the fit can be off by tens of cm⁻¹, and can hide a weak instability. A mode can be low because its atoms are heavy, so these shares needn't show which atom is held most loosely.", "At 600 K its phonons are strongly damped. Heat then also shifts their frequencies, which is left out, and can change the value by a third or more.", "A separate calculation of its harmonic spectrum, by frozen waves, found no imaginary mode at its own wavevectors.", "The remaining notes are on the crystal's structure and ground state.", "The ground state's band edges weren't searched for again with spin–orbit coupling, so its gap with that may be too wide."]}, "run_times": {"this_property": ["Drawing of randomly displaced supercells: 2 s on 4 vCPUs (AMD EPYC).", "r²SCAN+rVV10 single point, 74 runs: from 8 s (80 atoms, 2 k-points) to 2.3 min (100 atoms, 8 k-points) on 16 vCPUs, summing to 29 min.", "r²SCAN DFPT permittivity and Born charges with their ground state (20 atoms, 80 k-points, further k-points of its own for the field's response): 10 s on one H100 GPU.", "phono3py and FourPhonon, phonon Boltzmann transport with three-phonon scattering and randomly sampled four-phonon processes, after a fit of force constants to given forces (20 atoms, 351 three-phonon q-points): 3.5 min on 16 vCPUs (AMD EPYC).", "Together these used 8.6 vCPU-hours and 10 s of an H100."]}}